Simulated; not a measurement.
{"formula": "CaAl2Se4", "space_group": "Cccm", "property": "refractive index and optical absorption", "method": {"name": "r²SCAN+rVV10 by independent particles, moved to HSE06's gap, without excitons, local fields, phonons or spin–orbit coupling", "program": "dft", "known_error": "In our tests on 54 crystals with direct gaps over 1.2 eV, it missed the refractive index measured below the gap by 3% on average, while Abbe numbers were about a quarter too high, and absorption near the edge was often only half the measured."}, "notes": ["The onsets share the error of HSE06's gap. In our tests on 150 semiconductors to which it gave 1 to 4 eV, HSE06 missed the measured gap by 0.3 eV on average, and was up to about 1 eV too narrow in ionic ones.", "Coordinates of k are in the reciprocal axes of the conventional cell.", "The remaining notes are on the crystal's structure and ground state.", "The gap in r²SCAN+rVV10 is typically 20 to 30% too narrow, by our tests."], "caution": "The crystal's structure or ground state is in some doubt; see the notes after the results.", "values": {"refractive_index_at_long_wavelengths": 2.34, "electronic_permittivity": 5.49, "refractive_index_at_589_nm": 2.45, "refractive_index_at_589_nm_by_polarisation": {"along a": 2.53, "along b": 2.41, "along c": 2.41}, "birefringence_at_long_wavelengths": 0.104, "birefringence_at_589_nm": 0.118, "abbe_number": 18, "onset_of_direct_absorption_at_1_per_μm_eV": 4.28, "onset_above_band_gap_eV": 0.39, "onset_of_direct_absorption_at_10_per_μm_eV": 4.67, "direct_absorption_at_589_nm_per_μm": 0, "efficiency_of_an_ideal_solar_cell_0.5_μm_thick_by_direct_absorption_percent": 0.0}, "structure": {"cell": {"a": 6.209, "b": 10.594, "c": 10.605}, "sites": [["Ca", "4a", 0, 0, 0.25], ["Al", "8l", 0.0013, 0.2613, 0], ["Se", "8k", 0.25, 0.25, 0.1724], ["Se", "8l", 0.2327, 0.9215, 0]], "relaxed_in": "r²SCAN+rVV10", "starting_structure": "a calculated one from the Materials Project"}, "ground_state": {"method": "r²SCAN+rVV10", "program": "dft", "energy_above_hull_meV_per_atom": 6, "magnetic_order": "none"}, "notes_on_the_results": {"notes": ["Every transition is moved up by 0.48 eV, which makes the least direct gap 4.06 eV, as in HSE06. The band gap in HSE06 is 3.89 eV, and without phonons nothing is absorbed between the two.", "The transition across r²SCAN+rVV10's least direct gap, at a point near k = (0, 0, 0.33), is weak: its Kane energy 2|p|²/m is 0.18 eV, as a mean over polarisations (0.01 along a, 0.53 along b and 0.00 along c). That is summed over the 2 transitions within about 0.03 eV of the lowest. The first transition at that point whose mean Kane energy is 1 eV or more lies 0.51 eV higher.", "Some polarisation reaches 1 per μm at 4.25 eV, and at 4.33 eV all of them do, a spread of 0.08 eV. By axis, it is first reached at 4.33 eV along a, 4.25 eV along b and 4.30 eV along c.", "Up to 11 eV, the mean ε₂, smoothed, has a peak of 15 at 5.9 eV.", "The remaining notes are on the crystal's structure and ground state.", "The crystal lies 6 meV per atom above another structure of this formula, one from OQMD in space group Fddd."]}, "run_times": {"this_property": ["HSE06 single point with band energies (14 atoms, 18 k-points, bands at 9 k-points): 30 s on 16 vCPUs (AMD EPYC).", "r²SCAN+rVV10 single point with independent-particle optics, 2 runs (14 atoms, 48 k-points): 28 s (1 k-point for the optics, 43 empty bands) and 6.5 min (74 empty bands) on 4 vCPUs (AMD EPYC).", "Together these used 36 vCPU-minutes."]}}